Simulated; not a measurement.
{"formula": "Sc2MnFe3", "space_group": "P6_3/mmc", "property": "optical response and colour of a metal", "method": {"name": "r²SCAN", "program": "dft", "known_error": "In our tests on 21 metals, its reflectance near 633 nm missed the measured one by 4 percentage points in the median, but by 19 to 28 in copper, TiN and AuAl₂, and in an earlier test by 38 in VN."}, "notes": ["The spectrum is that of independent particles, without local fields or spin–orbit coupling. The free electrons' damping isn't calculated, but taken as 0.1 eV. The transitions between bands are smeared by 0.1 eV, and their lifetimes, which would smooth peaks and dips, are left out.", "A reflectance is a flat surface's at normal incidence, and the colour is that of its mirror reflection in daylight. They and ε are means over polarisations. The film is free-standing and has that mean ε, and the sunlight is AM1.5G. The sphere is far smaller than the wavelength, and a value for a range is a mean over photon energy.", "These are the figures of the magnetic order that is given, and can change much with that order. The plasma energy and colour can be far off if the moments are false. Its magnetic order, with its orbitals, has less symmetry than the structure, and so adds to any difference between polarisations. Domains, or warmth, would average that part out.", "The lowest plasmon is taken as the first energy at which ε₁ rises through zero with an ε₂ under 2, or under 5 if that zero is sharp. The strongest peak of energy loss can lie far higher. Over 8 eV ε₁ often grazes zero, so the plasmon can be many eV wide, and another zero could have counted. Its energy hasn't been tested against measurement.", "The remaining notes are on the crystal's structure and ground state.", "r²SCAN puts the magnetic metals Cr, Fe and Co too low in energy beside many of their compounds, so one that has been made can seem unstable, most of all where that element is among its competing phases.", "r²SCAN can give a metal moments that are too large, or that the real one lacks, and can choose the wrong order."], "caution": "The crystal's structure or ground state is in some doubt; see the notes after the results.", "structure": {"cell": {"a": 5.029, "c": 8.191}, "sites": [["Sc", "4f", "1/3", "2/3", 0.0655], ["Mn", "2a", 0, 0, 0], ["Fe", "6h", 0.8283, 0.6566, 0.25]], "relaxed_in": "r²SCAN", "starting_structure": "a calculated one from the Alexandria database"}, "values": {"unscreened_plasma_energy_of_free_electrons_eV": 1.82, "least_unscreened_plasma_energy_over_polarisations_eV": 1.49, "polarisation_of_plasmon_and_onset": "across c", "lowest_plasmon_eV": 14.94, "interband_onset_eV": null, "reflectance_percent": {"450 nm": 54, "550 nm": 54, "633 nm": 56, "650 nm": 57}, "permittivity_at_633_nm": {"ε1": -0.64, "ε2": 22}, "interband_ε2": {"0.5 eV": 99, "0.75 eV": 60, "1 eV": 35, "1.25 eV": 30, "1.5 eV": 27, "2 eV": 22, "3 eV": 15, "5 eV": 7.7}, "plasmonic_quality_−ε1/ε2_at_633_nm": 0.03, "colour_CIELAB": {"L*": 79, "a*": 1, "b*": 0, "C*": 1}, "sunlight_absorbed_by_an_opaque_piece_percent": 41, "daylight_through_a_10_nm_film_percent": 21, "width_of_hyperbolic_range_eV": 0.0, "absorption_of_a_small_sphere_in_water_um2_per_um3": {"400 to 700 nm": 14, "700 to 1350 nm": 4.9}, "mean_interband_ε2_from_800_to_2500_nm": 46}, "ground_state": {"method": "r²SCAN", "program": "dft", "energy_above_hull_meV_per_atom": 73, "magnetic_order": "antiferromagnetic"}, "notes_on_the_results": {"notes": ["The free electrons' plasma energy is 1.82 eV (2.0 across c and 1.5 along c). The plasmon is given for light polarised across c, where the crystal conducts best. That polarisation's ε₁ first rises through zero at 1.49 eV, but with an ε₂ of 23 that is too damped to count as a plasmon. The lowest zero that is sharp, or has little loss, is the plasmon at 14.94 eV.", "For light polarised across c, the ε₂ of the transitions between bands is already over 1 at 0.3 eV, the lowest energy that is looked at, so no onset is given. A clear window, in which it stays under 1 just above the plasmon, is looked for only where the plasmon lies under 5 eV.", "At 633 nm, by axis, ε is −1.0 + 21i across c and 0.13 + 25i along c.", "The absorption of a small sphere of it in water has no strong, clear peak between 0.5 and 5 eV, but rises to 70 μm² per μm³ by 5 eV. The sphere's plasmon needs ε₁ near −3.5 and a small ε₂.", "From 0.44 eV to 1.49 eV, ε₁ is negative for one polarisation and positive for another, and that is the widest of several such stretches. But to count as hyperbolic it has to be larger in size than ε₂ in both, and no such range is 0.05 eV wide. Within that stretch it comes nearest at 0.66 eV, where ε is −30 + 89i across c and 22 + 65i along c.", "The remaining notes are on the crystal's structure and ground state.", "In its magnetic order, a distortion shifts atoms by up to 0.03 Å, which is averaged out in the structure that is given."]}, "run_times": {"this_property": ["r²SCAN single point with independent-particle optics (12 atoms, 600 k-points, 201 bands, k·p interpolation between the k-points, spin-polarised): 3.1 min on 16 vCPUs (Intel Xeon)."]}}